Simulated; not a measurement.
{"guest": "N", "face": "C49-TiSi₂(021)", "about": "N on the face and between the atoms under it. That bears on whether it gathers at the face of a growing film of TiSi2, or is buried in it. The face was cut from the crystal with a = 3.54, b = 13.59, c = 3.57 Å, with Si outermost. By rev-vdW-DF2's static energies this ending would take up more Si even at the film's Si-poor limit, so the real face would probably be partly covered.", "coverage": "1 N atom in the cell, or 1.2 on each nm²", "method": "Plane-wave PAW DFT in VASP 6.6.1, with its usual datasets at 450 eV. rev-vdW-DF2 made the structures, from the proposals of the learned potential PET-MAD. RPBE, BEEF-vdW and r²SCAN+rVV10 are single points on those, with all lengths scaled to each one's own lattice. The face is an ideal one, in a small cell with no other defect, and energies are electronic unless they say otherwise. The slab is Ti24Si48, 11.8 Å thick with its lowest 24 atoms held, in a cell of 0.81 nm² by 25.3 Å. Its k-mesh is 2×2 shifted for structures and 4×4 shifted for energies, which are extrapolated from a Gaussian smearing of 0.2 eV, and have a dipole correction. The slab's runs have no spin, and each state was tested for a magnet from one start in rev-vdW-DF2. Against rev-vdW-DF2's, lengths are +0.8% in RPBE, -0.1% in BEEF-vdW, -0.4% in r²SCAN+rVV10. A depth is measured from the surface that a ball of radius 4 Å traces as it rolls over the film's nuclei. An atom is on the face where that is negative, shallow down to 2.37 Å, and deep from there to 4.73 Å.", "search": "PET-MAD relaxed 224 starts of the atom, on the face and under it, and found 37 minima that leave the other atoms on their sites. DFT relaxed the lowest few of each zone. A zone's state is the lowest that ended there. Any structure in which whole planes of the film had slid was set aside, even if lower, since these values are for the unfaulted film. PET-MAD then tried 84 bands between near minima, and 48 pushes of the atom. A top is the highest saddle that DFT converged on the lowest route that was found between two states, and was followed down on both sides. A route may begin at any site on the face whose depth is less than −0.8 Å, since moves along the face are taken to be easier. A lower state or route may exist, and a hop this near the face needn't have the bulk's barrier.", "known_errors": ["Our check against measurements, mostly quoted ones, had only lone atoms in pure metals, with no halogen and only two on a lattice site. It added the interstitials' zero-point energies. For the deepest H's energy against the enthalpy of solution in the bulk, in 14 cases (H), rev-vdW-DF2 was off by a mean 0.11 eV (24% of their mean size), and by 21% in the changes between them, which met our mark. The first figure is 42% in RPBE, 52% in BEEF-vdW and 23% in r²SCAN+rVV10. For the face's state against the deepest, beside the enthalpy of segregation, in 15 cases (C, S, Si and H), rev-vdW-DF2 was off by a mean 0.29 eV (23% of their mean size), and by 56% in the changes between them, which missed our mark. The first figure is 25% in RPBE, 25% in BEEF-vdW and 30% in r²SCAN+rVV10. Those on a lattice site were off by 0.70 eV (50%) and 0.75 eV (79%), against measurements that we had marked beforehand as weak.", "For the barriers against measured ones, most of which are of diffusion in the bulk and were set beside the inner hop's, in 15 cases (C, H, N and O), rev-vdW-DF2 was off by a mean 0.24 eV (18% of their mean size), and by 34% in the changes between them, which missed our mark. The first figure is 17% in RPBE, 19% in BEEF-vdW and 19% in r²SCAN+rVV10.", "In random samples, the differences between a case's states and tops moved by a mean 0.01 eV (1% of their mean size) and at most 0.10 eV, in 174 cases, with two more k-points each way in rev-vdW-DF2. Lone atoms' formation energies then moved by a mean 0.01 eV (1% of their mean size) and at most 0.14 eV, in 171 cases. The Bader charges' grid wasn't tested.", "Our DFT code, a second code with its own datasets, differed on the energies between states and tops by a mean 0.02 eV (1% of their mean size) and at most 0.14 eV, in 122 cases, and in r²SCAN+rVV10 by a mean 0.02 eV (1% of their mean size) and at most 0.15 eV, in 122 cases. It didn't repeat the formation energies.", "On lattice sites, a larger slab moved those differences in rev-vdW-DF2 by a mean 0.11 eV (13% of their mean size) and at most 0.53 eV, in 18 cases, and the formation energies by a mean 0.09 eV (5% of their mean size) and at most 0.59 eV, in 20 cases.", "Between the atoms, a larger slab moved those differences in rev-vdW-DF2 by a mean 0.08 eV (4% of their mean size) and at most 0.37 eV, in 9 cases, and the formation energies by a mean 0.05 eV (4% of their mean size) and at most 0.20 eV, in 9 cases.", "With three times the starts, on the same potential, 1 of 119 states and 1 of 15 tops were new or over 0.05 eV lower."], "states": {"on the face": {"formation_energy_eV": {"from": "NH3 less 3/2 H2, in the gas", "rev-vdW-DF2": -0.48, "RPBE": -0.01, "BEEF-vdW": -0.31, "r²SCAN+rVV10": -0.38, "range": "0.47 eV, 159% of their mean size", "signs": "too near zero to tell"}, "in_rev-vdW-DF2": {"depth_Å": -0.57, "height_over_the_clean_face's_outermost_atoms_Å": 0.22, "nearest_neighbours_Å": {"Si": [1.76, 1.76], "Ti": [2.11, 2.23]}, "bader_charge_e": -2.02, "largest_move_of_a_film_atom_Å": 0.12, "strain_energy_of_the_film_without_its_guests_on_the_structures_mesh_eV": 0.16, "wavenumbers_cm-1": "306 365 782", "it_and_its_neighbours_Å": "N 0.00 0.00 0.22; Si 0.86 1.53 0.11; Si -1.13 -1.34 0.11; Ti 1.20 -0.83 -1.32; Ti -1.49 1.03 -1.10"}}, "shallow": {"formation_energy_eV": {"from": "NH3 less 3/2 H2, in the gas", "rev-vdW-DF2": 1.11, "RPBE": 1.67, "BEEF-vdW": 1.42, "r²SCAN+rVV10": 1.28, "range": "0.56 eV, 41% of their mean size", "signs": "agree"}, "energy_over_that_on_the_face_eV": {"rev-vdW-DF2": 1.59, "RPBE": 1.67, "BEEF-vdW": 1.73, "r²SCAN+rVV10": 1.66, "range": "0.14 eV, 8% of their mean size", "signs": "agree"}, "in_rev-vdW-DF2": {"depth_Å": 1.93, "height_over_the_clean_face's_outermost_atoms_Å": -2.63, "nearest_neighbours_Å": {"Si": [1.79, 1.93, 1.93], "Ti": [1.98, 2.1]}, "bader_charge_e": -2.13, "largest_move_of_a_film_atom_Å": 0.35, "strain_energy_of_the_film_without_its_guests_on_the_structures_mesh_eV": 0.68, "wavenumbers_cm-1": "411 557 641", "it_and_its_neighbours_Å": "N 0.00 0.00 -2.63; Si -1.26 0.87 -3.56; Si -0.16 -1.89 -2.27; Si 1.71 0.82 -2.27; Ti -0.42 0.29 -0.71; Ti 1.06 -0.74 -4.29"}}, "deep": {"formation_energy_eV": {"from": "NH3 less 3/2 H2, in the gas", "rev-vdW-DF2": 1.58, "RPBE": 2.15, "BEEF-vdW": 1.93, "r²SCAN+rVV10": 1.83, "range": "0.57 eV, 30% of their mean size", "signs": "agree"}, "energy_over_that_on_the_face_eV": {"rev-vdW-DF2": 2.05, "RPBE": 2.16, "BEEF-vdW": 2.24, "r²SCAN+rVV10": 2.21, "range": "0.19 eV, 9% of their mean size", "signs": "agree"}, "in_rev-vdW-DF2": {"depth_Å": 3.71, "height_over_the_clean_face's_outermost_atoms_Å": -4.28, "nearest_neighbours_Å": {"Si": [1.85, 1.88, 1.91], "Ti": [2.0, 2.0]}, "bader_charge_e": -2.17, "largest_move_of_a_film_atom_Å": 0.39, "strain_energy_of_the_film_without_its_guests_on_the_structures_mesh_eV": 0.79, "wavenumbers_cm-1": "458 548 667", "it_and_its_neighbours_Å": "N 0.00 0.00 -4.28; Si -1.36 0.94 -5.11; Si 1.30 -0.90 -5.30; Si 0.05 -0.03 -2.37; Ti 1.23 1.57 -4.15; Ti -1.03 -1.71 -4.15"}}}, "barriers": {"rates": "By transition-state theory for one atom, at kT/h over the highest in free energy of the top and the two states, with no tunnelling or count of equivalent paths. Only that atom vibrates, harmonically and as in rev-vdW-DF2, with modes under 50 cm⁻¹ raised to that. At a top it has the two modes across its own motion.", "°C": [200, 300, 400], "from the face to the shallow state": {"route": "PET-MAD's route has 3 saddles, of which DFT tried the highest 2. DFT tried the tops of 3 routes.", "inward": {"barrier_eV": {"rev-vdW-DF2": 2.48, "RPBE": 2.52, "BEEF-vdW": 2.59, "r²SCAN+rVV10": 2.61, "range": "0.13 eV, 5% of their mean size"}, "rev-vdW-DF2_zero_point_change_to_the_top_eV": -0.02, "rev-vdW-DF2_prefactor_at_300_°C_per_s": "5.8e+12", "log10_rate_constant_per_s": {"rev-vdW-DF2": [-13.5, -8.9, -5.7], "RPBE": [-13.9, -9.2, -5.9], "BEEF-vdW": [-14.7, -9.9, -6.5], "r²SCAN+rVV10": [-14.9, -10.0, -6.6], "range": [1.4, 1.1, 0.9]}}, "outward": {"barrier_eV": {"rev-vdW-DF2": 0.9, "RPBE": 0.84, "BEEF-vdW": 0.86, "r²SCAN+rVV10": 0.95, "range": "0.11 eV, 12% of their mean size"}, "rev-vdW-DF2_zero_point_change_to_the_top_eV": -0.03, "rev-vdW-DF2_prefactor_at_300_°C_per_s": "8.1e+12", "log10_rate_constant_per_s": {"rev-vdW-DF2": [3.6, 5.3, 6.4], "RPBE": [4.2, 5.7, 6.8], "BEEF-vdW": [3.9, 5.5, 6.7], "r²SCAN+rVV10": [3.1, 4.8, 6.1], "range": [1.1, 0.9, 0.7]}}, "top_in_rev-vdW-DF2": {"depth_Å": 1.55, "height_over_the_clean_face's_outermost_atoms_Å": -2.34, "nearest_neighbours_Å": {"Si": [1.75, 1.85, 1.98], "Ti": [1.98]}, "bader_charge_e": -2.09, "largest_move_of_a_film_atom_Å": 0.52, "strain_energy_of_the_film_without_its_guests_on_the_structures_mesh_eV": 1.11, "wavenumbers_cm-1": "461 719", "it_and_its_neighbours_Å": "N 0.00 0.00 -2.34; Si -0.27 0.97 -3.78; Si 0.65 -1.73 -2.24; Ti 0.69 0.52 -0.57; Si -1.88 -0.11 -1.72"}, "minima_on_its_two_sides_in_rev-vdW-DF2": {"outer": {"is": "shallow", "depth_Å": 1.13, "eV_against_the_top_on_the_structures_mesh": -0.18}, "inner": {"is": "shallow", "depth_Å": 1.93, "eV_against_the_top_on_the_structures_mesh": -0.9}}}, "from the shallow state to the deep state": {"route": "PET-MAD's route has 1 saddle. DFT tried the tops of 3 routes.", "inward": {"barrier_eV": {"rev-vdW-DF2": 1.54, "RPBE": 1.52, "BEEF-vdW": 1.54, "r²SCAN+rVV10": 1.68, "range": "0.16 eV, 10% of their mean size"}, "rev-vdW-DF2_zero_point_change_to_the_top_eV": -0.02, "rev-vdW-DF2_prefactor_at_300_°C_per_s": "7.6e+12", "log10_rate_constant_per_s": {"rev-vdW-DF2": [-3.3, -0.4, 1.6], "RPBE": [-3.1, -0.3, 1.7], "BEEF-vdW": [-3.4, -0.5, 1.5], "r²SCAN+rVV10": [-4.8, -1.7, 0.5], "range": [1.7, 1.4, 1.2]}}, "outward": {"barrier_eV": {"rev-vdW-DF2": 1.07, "RPBE": 1.03, "BEEF-vdW": 1.03, "r²SCAN+rVV10": 1.13, "range": "0.10 eV, 9% of their mean size"}, "rev-vdW-DF2_zero_point_change_to_the_top_eV": -0.03, "rev-vdW-DF2_prefactor_at_300_°C_per_s": "8.2e+12", "log10_rate_constant_per_s": {"rev-vdW-DF2": [1.8, 3.8, 5.1], "RPBE": [2.1, 4.0, 5.4], "BEEF-vdW": [2.2, 4.1, 5.4], "r²SCAN+rVV10": [1.1, 3.2, 4.6], "range": [1.1, 0.9, 0.8]}}, "top_in_rev-vdW-DF2": {"depth_Å": 3.15, "height_over_the_clean_face's_outermost_atoms_Å": -3.89, "nearest_neighbours_Å": {"Si": [1.74, 1.79, 2.16], "Ti": [1.97]}, "bader_charge_e": -2.11, "largest_move_of_a_film_atom_Å": 0.36, "strain_energy_of_the_film_without_its_guests_on_the_structures_mesh_eV": 1.02, "wavenumbers_cm-1": "502 748", "it_and_its_neighbours_Å": "N 0.00 0.00 -3.89; Si -1.20 0.09 -5.15; Si 0.39 -0.65 -2.27; Ti 1.84 0.63 -4.20; Si -0.53 2.02 -3.34"}, "minima_on_its_two_sides_in_rev-vdW-DF2": {"outer": {"is": "deep", "depth_Å": 2.87, "eV_against_the_top_on_the_structures_mesh": -0.17}, "inner": {"is": "deep", "depth_Å": 3.71, "eV_against_the_top_on_the_structures_mesh": -1.03}}}}, "run_times": ["rev-vdW-DF2 single points on a crystal at several volumes in VASP (6 atoms): 1,139 s on 16 vCPUs (AMD EPYC).", "RPBE single points on a crystal at several volumes in VASP (6 atoms): 303 s on 16 vCPUs (Intel Xeon).", "BEEF-vdW single points on a crystal at several volumes in VASP (6 atoms): 1,017 s on 16 vCPUs (AMD EPYC).", "r²SCAN+rVV10 single points on a crystal at several volumes in VASP (6 atoms): 1,072 s on 16 vCPUs (AMD EPYC).", "a search with the learned potential PET-MAD, 6 runs (72 to 73 atoms): 19 to 7,133 s each on 16 vCPUs (AMD EPYC).", "rev-vdW-DF2 relaxation of a slab in VASP, with the learned potential PET-MAD choosing the steps, 14 runs (72 to 73 atoms): 470 to 1,300 s each on 16 vCPUs (AMD EPYC, Intel Xeon).", "rev-vdW-DF2 single point on a slab in VASP, with Bader's charges by critic2, 8 runs (72 to 73 atoms): 790 to 1,517 s each on 16 vCPUs (AMD EPYC, Intel Xeon).", "RPBE, BEEF-vdW and r²SCAN+rVV10 single points on a slab in VASP, 6 runs (72 to 73 atoms): 3,313 to 8,074 s each on 16 vCPUs (AMD EPYC, Intel Xeon).", "rev-vdW-DF2 test for spin in VASP (72 atoms): 1,034 s on 16 vCPUs (Intel Xeon).", "rev-vdW-DF2 test for spin, force constants of a guest, and single point without it in VASP, 5 runs (73 atoms): 1,587 to 2,355 s each on 16 vCPUs (AMD EPYC, Intel Xeon).", "rev-vdW-DF2 search for a saddle in VASP, with the learned potential PET-MAD choosing the steps, 7 runs (73 atoms): 831 to 2,302 s each on 16 vCPUs (AMD EPYC, Intel Xeon).", "rev-vdW-DF2 relaxations from a saddle's two sides in VASP, with the learned potential PET-MAD choosing the steps, 2 runs (73 atoms): 1,656 to 2,051 s each on 16 vCPUs (Intel Xeon).", "rev-vdW-DF2 band between two minima in VASP, with the learned potential PET-MAD choosing the steps (73 atoms): 5,893 s on 32 vCPUs (AMD EPYC).", "rev-vdW-DF2 relaxation of a molecule, and its single points in four functionals, in VASP, 2 runs (2 to 4 atoms): 132 to 197 s each on 16 vCPUs (AMD EPYC, Intel Xeon)."]}